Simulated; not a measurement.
{"series": "A film of tetragonal (P4mm) PbTiO₃ (001), 17 cation planes thick, at the polar bulk's lattice, between V(001) electrodes", "what_changes": "the film's endings", "about": "These values are gathered from the members' own records, and the series may have further members that aren't given here. A pair of members is compared in the methods that have both. The methods disagree on it if two put it in opposite orders, each by more than any stated margin, and it's otherwise too close to tell if one is within that margin. Signs are counted likewise. A percentage is null where the mean size is within the margin. Agreement between methods doesn't show that they're right.", "quantities": [{"quantity": "the electron barrier at the top electrode, with the polarisation pointing towards it, with HSE06's band edges, in eV", "methods_and_checks": ["Each is a shorted, periodic stack at 0 K, relaxed in r²SCAN+rVV10 in VASP from one domain, with interfaces that the learned potential PET-MAD proposed. The other methods are single points on that structure. The electrodes are strained onto the film, by amounts and in cells that can differ between members. An alloy is one ordered arrangement. A stack with an electrode of pure Fe, Co or Ni has collinear spin, and any other has no spin, even if it's magnetic. A barrier is the distance from the Fermi level to the film's band edge, extrapolated to its outermost cations along the straight line of the electrostatic potential at its middle's atoms, whose slope is the field. In a polar (001) fluorite that line is fitted with a tail from each face, which falls to 31% a plane, so its field is the one that the middle would have without the faces' distortions. The values with HSE06's edges are r²SCAN+rVV10's, moved by HSE06's shift of the edge in the film's bulk, so for one bulk their changes are r²SCAN+rVV10's own. These ideal interfaces miss our marks against measured ones, which are rough, oxidised and full of defects. Our 52 barriers with HSE06's edges are a mean of 0.6 eV (28%) off, counting three that we couldn't calculate as wholly wrong, and their changes between electrodes 0.47 eV (94%), with 71% of signs right. In GaN the Fermi level always came out too near the valence band, by up to 1.2 eV. In our own tests, HSE06 in the whole stack differed from its edges alone by a mean of 0.15 eV, and by up to 0.7 (25%). An electrode twice as thick moved two stacks' barriers by up to 0.07 eV (3%), and Quantum ESPRESSO matched VASP's PBEsol barriers to a mean of 0.01 eV (under 1%). Faces of nearly the same energy can have very different barriers, and the search can miss a lower one. Between HfO₂, Hf₀.₅Zr₀.₅O₂ and ZrO₂ on one electrode, beyond the usual shift between those films, 30% of the barriers differed by over 0.25 eV (14% of their mean), and the worst by 2.5 eV, which can reverse the change on switching. So such a difference may come from the face that was found, and not from the film or electrode."], "members": [{"member": "ending in PbO", "note": "It has doubts on the k-mesh. ", "HSE06's edges on r²SCAN+rVV10's line-up": 0.61}, {"member": "ending in TiO₂", "note": "It has doubts on the k-mesh and spin. "}]}, {"quantity": "the electron barrier at the top electrode, with the polarisation pointing towards it, in eV", "methods_and_checks": ["Each is a shorted, periodic stack at 0 K, relaxed in r²SCAN+rVV10 in VASP from one domain, with interfaces that the learned potential PET-MAD proposed. The other methods are single points on that structure. The electrodes are strained onto the film, by amounts and in cells that can differ between members. An alloy is one ordered arrangement. A stack with an electrode of pure Fe, Co or Ni has collinear spin, and any other has no spin, even if it's magnetic. A barrier is the distance from the Fermi level to the film's band edge, extrapolated to its outermost cations along the straight line of the electrostatic potential at its middle's atoms, whose slope is the field. In a polar (001) fluorite that line is fitted with a tail from each face, which falls to 31% a plane, so its field is the one that the middle would have without the faces' distortions. These ideal interfaces miss our marks against measured ones, which are rough, oxidised and full of defects. Our 52 barriers with HSE06's edges are a mean of 0.6 eV (28%) off, counting three that we couldn't calculate as wholly wrong, and their changes between electrodes 0.47 eV (94%), with 71% of signs right. In GaN the Fermi level always came out too near the valence band, by up to 1.2 eV. In our own tests, HSE06 in the whole stack differed from its edges alone by a mean of 0.15 eV, and by up to 0.7 (25%). An electrode twice as thick moved two stacks' barriers by up to 0.07 eV (3%), and Quantum ESPRESSO matched VASP's PBEsol barriers to a mean of 0.01 eV (under 1%). Faces of nearly the same energy can have very different barriers, and the search can miss a lower one. Between HfO₂, Hf₀.₅Zr₀.₅O₂ and ZrO₂ on one electrode, beyond the usual shift between those films, 30% of the barriers differed by over 0.25 eV (14% of their mean), and the worst by 2.5 eV, which can reverse the change on switching. So such a difference may come from the face that was found, and not from the film or electrode."], "members": [{"member": "ending in PbO", "note": "It has doubts on the k-mesh. ", "r²SCAN+rVV10": 0.09, "RPBE": 0.05}, {"member": "ending in TiO₂", "note": "It has doubts on the k-mesh and spin. ", "r²SCAN+rVV10": -0.31, "PBEsol": -0.35, "LDA": -0.36}]}, {"quantity": "the electron barrier at the top electrode, with the polarisation pointing away from it, with HSE06's band edges, in eV", "methods_and_checks": ["Each is a shorted, periodic stack at 0 K, relaxed in r²SCAN+rVV10 in VASP from one domain, with interfaces that the learned potential PET-MAD proposed. The other methods are single points on that structure. The electrodes are strained onto the film, by amounts and in cells that can differ between members. An alloy is one ordered arrangement. A stack with an electrode of pure Fe, Co or Ni has collinear spin, and any other has no spin, even if it's magnetic. A barrier is the distance from the Fermi level to the film's band edge, extrapolated to its outermost cations along the straight line of the electrostatic potential at its middle's atoms, whose slope is the field. In a polar (001) fluorite that line is fitted with a tail from each face, which falls to 31% a plane, so its field is the one that the middle would have without the faces' distortions. The values with HSE06's edges are r²SCAN+rVV10's, moved by HSE06's shift of the edge in the film's bulk, so for one bulk their changes are r²SCAN+rVV10's own. These ideal interfaces miss our marks against measured ones, which are rough, oxidised and full of defects. Our 52 barriers with HSE06's edges are a mean of 0.6 eV (28%) off, counting three that we couldn't calculate as wholly wrong, and their changes between electrodes 0.47 eV (94%), with 71% of signs right. In GaN the Fermi level always came out too near the valence band, by up to 1.2 eV. In our own tests, HSE06 in the whole stack differed from its edges alone by a mean of 0.15 eV, and by up to 0.7 (25%). An electrode twice as thick moved two stacks' barriers by up to 0.07 eV (3%), and Quantum ESPRESSO matched VASP's PBEsol barriers to a mean of 0.01 eV (under 1%). Faces of nearly the same energy can have very different barriers, and the search can miss a lower one. Between HfO₂, Hf₀.₅Zr₀.₅O₂ and ZrO₂ on one electrode, beyond the usual shift between those films, 30% of the barriers differed by over 0.25 eV (14% of their mean), and the worst by 2.5 eV, which can reverse the change on switching. So such a difference may come from the face that was found, and not from the film or electrode."]}, {"quantity": "the electron barrier at the top electrode, with the polarisation pointing away from it, in eV", "methods_and_checks": ["Each is a shorted, periodic stack at 0 K, relaxed in r²SCAN+rVV10 in VASP from one domain, with interfaces that the learned potential PET-MAD proposed. The other methods are single points on that structure. The electrodes are strained onto the film, by amounts and in cells that can differ between members. An alloy is one ordered arrangement. A stack with an electrode of pure Fe, Co or Ni has collinear spin, and any other has no spin, even if it's magnetic. A barrier is the distance from the Fermi level to the film's band edge, extrapolated to its outermost cations along the straight line of the electrostatic potential at its middle's atoms, whose slope is the field. In a polar (001) fluorite that line is fitted with a tail from each face, which falls to 31% a plane, so its field is the one that the middle would have without the faces' distortions. These ideal interfaces miss our marks against measured ones, which are rough, oxidised and full of defects. Our 52 barriers with HSE06's edges are a mean of 0.6 eV (28%) off, counting three that we couldn't calculate as wholly wrong, and their changes between electrodes 0.47 eV (94%), with 71% of signs right. In GaN the Fermi level always came out too near the valence band, by up to 1.2 eV. In our own tests, HSE06 in the whole stack differed from its edges alone by a mean of 0.15 eV, and by up to 0.7 (25%). An electrode twice as thick moved two stacks' barriers by up to 0.07 eV (3%), and Quantum ESPRESSO matched VASP's PBEsol barriers to a mean of 0.01 eV (under 1%). Faces of nearly the same energy can have very different barriers, and the search can miss a lower one. Between HfO₂, Hf₀.₅Zr₀.₅O₂ and ZrO₂ on one electrode, beyond the usual shift between those films, 30% of the barriers differed by over 0.25 eV (14% of their mean), and the worst by 2.5 eV, which can reverse the change on switching. So such a difference may come from the face that was found, and not from the film or electrode."]}, {"quantity": "the upward polarisation in the film's middle, as a share of the bulk's at the same strain, after relaxing from the upward state", "methods_and_checks": ["Each is a shorted, periodic stack at 0 K, relaxed in r²SCAN+rVV10 in VASP from one domain, with interfaces that the learned potential PET-MAD proposed. The other methods are single points on that structure. The electrodes are strained onto the film, by amounts and in cells that can differ between members. An alloy is one ordered arrangement. A stack with an electrode of pure Fe, Co or Ni has collinear spin, and any other has no spin, even if it's magnetic. The barriers' changes on switching also miss our mark. Eight are a mean of 0.7 eV (130%) from measured ones, which is worse than guessing no change. SrRuO₃'s screening length on BaTiO₃ is 2.1 and 3.4 times two measured ones. An electrode twice as thick moved two stacks' changes by 0.05 eV (14 and 10%). Faces of nearly the same energy can have very different barriers, and the search can miss a lower one. Between HfO₂, Hf₀.₅Zr₀.₅O₂ and ZrO₂ on one electrode, beyond the usual shift between those films, 30% of the barriers differed by over 0.25 eV (14% of their mean), and the worst by 2.5 eV, which can reverse the change on switching. So such a difference may come from the face that was found, and not from the film or electrode."], "members": [{"member": "ending in PbO", "note": "It has doubts on the k-mesh. ", "r²SCAN+rVV10": 1.04}, {"member": "ending in TiO₂", "note": "It has doubts on the k-mesh and spin. ", "r²SCAN+rVV10": 0.95}]}, {"quantity": "the top electrode's electron barrier with the polarisation pointing away from it, less that with it pointing towards it, in eV", "methods_and_checks": ["Each is a shorted, periodic stack at 0 K, relaxed in r²SCAN+rVV10 in VASP from one domain, with interfaces that the learned potential PET-MAD proposed. The other methods are single points on that structure. The electrodes are strained onto the film, by amounts and in cells that can differ between members. An alloy is one ordered arrangement. A stack with an electrode of pure Fe, Co or Ni has collinear spin, and any other has no spin, even if it's magnetic. A barrier is the distance from the Fermi level to the film's band edge, extrapolated to its outermost cations along the straight line of the electrostatic potential at its middle's atoms, whose slope is the field. In a polar (001) fluorite that line is fitted with a tail from each face, which falls to 31% a plane, so its field is the one that the middle would have without the faces' distortions. A cubic electrode on a perovskite starts from one registry in both polarities, and otherwise each polarity has its own lowest interfaces. A change in their bonding can outweigh the imperfect screening, and reverse the sign. The barriers' changes on switching also miss our mark. Eight are a mean of 0.7 eV (130%) from measured ones, which is worse than guessing no change. SrRuO₃'s screening length on BaTiO₃ is 2.1 and 3.4 times two measured ones. An electrode twice as thick moved two stacks' changes by 0.05 eV (14 and 10%). Faces of nearly the same energy can have very different barriers, and the search can miss a lower one. Between HfO₂, Hf₀.₅Zr₀.₅O₂ and ZrO₂ on one electrode, beyond the usual shift between those films, 30% of the barriers differed by over 0.25 eV (14% of their mean), and the worst by 2.5 eV, which can reverse the change on switching. So such a difference may come from the face that was found, and not from the film or electrode."]}, {"quantity": "the top electrode's effective screening length, in Å", "methods_and_checks": ["Each is a shorted, periodic stack at 0 K, relaxed in r²SCAN+rVV10 in VASP from one domain, with interfaces that the learned potential PET-MAD proposed. The other methods are single points on that structure. The electrodes are strained onto the film, by amounts and in cells that can differ between members. An alloy is one ordered arrangement. A stack with an electrode of pure Fe, Co or Ni has collinear spin, and any other has no spin, even if it's magnetic. A barrier is the distance from the Fermi level to the film's band edge, extrapolated to its outermost cations along the straight line of the electrostatic potential at its middle's atoms, whose slope is the field. In a polar (001) fluorite that line is fitted with a tail from each face, which falls to 31% a plane, so its field is the one that the middle would have without the faces' distortions. The effective screening length is ε₀ times the barrier's change on switching, over the displacement field's. A cubic electrode on a perovskite starts from one registry in both polarities, and otherwise each polarity has its own lowest interfaces. A change in their bonding can outweigh the imperfect screening, and reverse the sign. The barriers' changes on switching also miss our mark. Eight are a mean of 0.7 eV (130%) from measured ones, which is worse than guessing no change. SrRuO₃'s screening length on BaTiO₃ is 2.1 and 3.4 times two measured ones. An electrode twice as thick moved two stacks' changes by 0.05 eV (14 and 10%). Faces of nearly the same energy can have very different barriers, and the search can miss a lower one. Between HfO₂, Hf₀.₅Zr₀.₅O₂ and ZrO₂ on one electrode, beyond the usual shift between those films, 30% of the barriers differed by over 0.25 eV (14% of their mean), and the worst by 2.5 eV, which can reverse the change on switching. So such a difference may come from the face that was found, and not from the film or electrode."]}, {"quantity": "the field along the polarisation, in MV/cm", "methods_and_checks": ["Each is a shorted, periodic stack at 0 K, relaxed in r²SCAN+rVV10 in VASP from one domain, with interfaces that the learned potential PET-MAD proposed. The other methods are single points on that structure. The electrodes are strained onto the film, by amounts and in cells that can differ between members. An alloy is one ordered arrangement. A stack with an electrode of pure Fe, Co or Ni has collinear spin, and any other has no spin, even if it's magnetic. A barrier is the distance from the Fermi level to the film's band edge, extrapolated to its outermost cations along the straight line of the electrostatic potential at its middle's atoms, whose slope is the field. In a polar (001) fluorite that line is fitted with a tail from each face, which falls to 31% a plane, so its field is the one that the middle would have without the faces' distortions. A cubic electrode on a perovskite starts from one registry in both polarities, and otherwise each polarity has its own lowest interfaces. A change in their bonding can outweigh the imperfect screening, and reverse the sign. The barriers' changes on switching also miss our mark. Eight are a mean of 0.7 eV (130%) from measured ones, which is worse than guessing no change. SrRuO₃'s screening length on BaTiO₃ is 2.1 and 3.4 times two measured ones. An electrode twice as thick moved two stacks' changes by 0.05 eV (14 and 10%). Faces of nearly the same energy can have very different barriers, and the search can miss a lower one. Between HfO₂, Hf₀.₅Zr₀.₅O₂ and ZrO₂ on one electrode, beyond the usual shift between those films, 30% of the barriers differed by over 0.25 eV (14% of their mean), and the worst by 2.5 eV, which can reverse the change on switching. So such a difference may come from the face that was found, and not from the film or electrode."]}]}